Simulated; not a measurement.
{"material": "amorphous In₀.₇Ti₀.₃O₁.₂N₀.₃ on 4H-SiC", "family": "amorphous insulators on GaN and silicon carbide", "design": {"channel": "4H-SiC", "host": "In", "guest": "Ti", "share": 0.3, "nitrogen": 0.2}, "what": "one periodic stack of amorphous In₀.₇Ti₀.₃O₁.₂N₀.₃ and 4H-SiC(0001), with two interfaces", "formula": "In31Ti13C120H24N15O62Si120", "method": "Quenched from the melt with the learned potential PET-MAD, and partly relaxed in r²SCAN with the channel's inner planes held. The barriers use this stack's line-up, HSE06 edges for the channel, and dielectric-dependent PBE0 edges for the vibrating glass. The channel is two mirrored halves, whose backs are capped with hydrogen and face each other across a gap.", "check_against_measurements": {"summary": "Barriers for holes were compared with 18 photoemission values from three groups, mostly of simple oxides on GaN. A change of insulator within one group's values was 0.63 eV off, against 1.03 eV for predicting no change, but among the metal oxides alone it was hardly better than predicting no change. Barriers for electrons failed the same check (1.6 eV off, no better than no change), and oxynitrides, the interface's own dipole and the other properties are unchecked.", "properties": {"barrier for holes": {"bar": "missed, with an error in a change of 0.63 eV, where 0.5 was allowed and predicting no change gives 1.03", "least_change_taken_as_resolved": "0.65 eV"}}, "failed": {"barrier for electrons": "an error in a change of 1.63 eV, against a bar of 0.50 and 1.60 for predicting no change"}}, "known_limit": "Against 12 measured cases on GaN and SiC, ten of this method's conduction edges were within about 0.8 eV, as often high as low. MgO's was about 3 eV too low, and that of an oxide of Al and Ti 1.5 eV too high. So a change in the barrier for electrons between insulators was no better than predicting none.", "caveats": ["By our own rule, a cell is partly crystallised if its cations' strongest Bragg peak is over half a perfect crystal's. Glassy ones have 0.15 to 0.4 of it, and some lie between.", "The hybrid's gaps of these glasses can miss those of real films by about 2 eV either way. Silica's is 9.9 eV against a measured 8.9 (Afanas'ev and Stesmans, 2000), and MgO's barriers on GaN are 2.3 eV for holes and 0.1 for electrons, against a measured 1.2 and 2.8 (Supardan and colleagues, 2019)."], "quench_ps": 13.8, "partly_crystallised": false, "strongest_bragg_peak_of_the_cations": 0.27, "barriers_ev": {"electrons": -2.023, "holes": 1.636}, "r2scan_gap_at_one_k_point_ev": 0.308, "largest_force_left_ev_angstrom": 0.054, "structure_from_learned_potential": {"lattice_angstrom": [[9.228, 5.328, 0.0], [-9.228, 5.328, 0.0], [0.0, 0.0, 46.626]], "sites_fractional": [["Si", 0.0006, 0.5015, 0.5902], ["Si", 0.1677, 0.838, 0.5897], ["Si", 0.003, 0.004, 0.5884], ["Si", 0.1683, 0.3375, 0.5884], ["Si", 0.3356, 0.6731, 0.5891], ["Si", 0.3329, 0.1721, 0.5858], ["Si", 0.5012, 0.506, 0.5891], ["Si", 0.666, 0.841, 0.5874], ["Si", 0.4977, 0.0051, 0.5883], ["Si", 0.6663, 0.3381, 0.5872], ["Si", 0.8338, 0.6742, 0.5888], ["Si", 0.8333, 0.1726, 0.5882], ["C", 0.1658, 0.6689, 0.5755], ["C", 0.3323, 0.0037, 0.5742], ["C", 0.1659, 0.1712, 0.5737], ["C", 0.3343, 0.5037, 0.575], ["C", 0.5002, 0.8392, 0.5743], ["C", 0.5015, 0.3396, 0.5741], ["C", 0.6664, 0.6727, 0.5747], ["C", 0.835, 0.0055, 0.575], ["C", 0.667, 0.1713, 0.5744], ["C", 0.8349, 0.5049, 0.5754], ["C", 0.0008, 0.8374, 0.5746], ["C", 0.0009, 0.3369, 0.5749], ["Si", 0.166, 0.6667, 0.5348], ["Si", 0.3327, 0.9998, 0.534], ["Si", 0.1661, 0.1673, 0.5337], ["Si", 0.3334, 0.5005, 0.5344], ["Si", 0.4997, 0.8341, 0.534], ["Si", 0.5004, 0.3348, 0.5337], ["Si", 0.6665, 0.6677, 0.5342], ["Si", 0.8338, 0.0009, 0.5342], ["Si", 0.6667, 0.1674, 0.5339], ["Si", 0.8343, 0.5012, 0.5344], ["Si", 0.0003, 0.8339, 0.5343], ["Si", 0.0003, 0.3343, 0.5343], ["C", 0.1667, 0.5, 0.5204], ["C", 0.3333, 0.8333, 0.5204], ["C", 0.1667, 1.0, 0.5204], ["C", 0.3333, 0.3333, 0.5204], ["C", 0.5, 0.6667, 0.5204], ["C", 0.5, 0.1667, 0.5204], ["C", 0.6667, 0.5, 0.5204], ["C", 0.8333, 0.8333, 0.5204], ["C", 0.6667, 1.0, 0.5204], ["C", 0.8333, 0.3333, 0.5204], ["C", 0.0, 0.6667, 0.5204], ["C", 0.0, 0.1667, 0.5204], ["Si", 0.1667, 0.5, 0.4797], ["Si", 0.3333, 0.8333, 0.4797], ["Si", 0.1667, 1.0, 0.4797], ["Si", 0.3333, 0.3333, 0.4797], ["Si", 0.5, 0.6667, 0.4797], ["Si", 0.5, 0.1667, 0.4797], ["Si", 0.6667, 0.5, 0.4797], ["Si", 0.8333, 0.8333, 0.4797], ["Si", 0.6667, 1.0, 0.4797], ["Si", 0.8333, 0.3333, 0.4797], ["Si", 0.0, 0.6667, 0.4797], ["Si", 0.0, 0.1667, 0.4797], ["C", 0.1667, 0.6667, 0.4662], ["C", 0.3333, 0.0, 0.4662], ["C", 0.1667, 0.1667, 0.4662], ["C", 0.3333, 0.5, 0.4662], ["C", 0.5, 0.8333, 0.4662], ["C", 0.5, 0.3333, 0.4662], ["C", 0.6667, 0.6667, 0.4662], ["C", 0.8333, 0.0, 0.4662], ["C", 0.6667, 0.1667, 0.4662], ["C", 0.8333, 0.5, 0.4662], ["C", 0.0, 0.8333, 0.4662], ["C", 0.0, 0.3333, 0.4662], ["Si", 0.1667, 0.6667, 0.4257], ["Si", 0.3333, 0.0, 0.4257], ["Si", 0.1667, 0.1667, 0.4257], ["Si", 0.3333, 0.5, 0.4257], ["Si", 0.5, 0.8333, 0.4257], ["Si", 0.5, 0.3333, 0.4257], ["Si", 0.6667, 0.6667, 0.4257], ["Si", 0.8333, 0.0, 0.4257], ["Si", 0.6667, 0.1667, 0.4257], ["Si", 0.8333, 0.5, 0.4257], ["Si", 0.0, 0.8333, 0.4257], ["Si", 0.0, 0.3333, 0.4257], ["C", 1.0, 0.5, 0.4124], ["C", 0.1667, 0.8333, 0.4124], ["C", 0.0, 0.0, 0.4124], ["C", 0.1667, 0.3333, 0.4124], ["C", 0.3333, 0.6667, 0.4124], ["C", 0.3333, 0.1667, 0.4124], ["C", 0.5, 0.5, 0.4124], ["C", 0.6667, 0.8333, 0.4124], ["C", 0.5, 1.0, 0.4124], ["C", 0.6667, 0.3333, 0.4124], ["C", 0.8333, 0.6667, 0.4124], ["C", 0.8333, 0.1667, 0.4124], ["Si", 1.0, 0.5, 0.3717], ["Si", 0.1667, 0.8333, 0.3717], ["Si", 0.0, 0.0, 0.3717], ["Si", 0.1667, 0.3333, 0.3717], ["Si", 0.3333, 0.6667, 0.3717], ["Si", 0.3333, 0.1667, 0.3717], ["Si", 0.5, 0.5, 0.3717], ["Si", 0.6667, 0.8333, 0.3717], ["Si", 0.5, 1.0, 0.3717], ["Si", 0.6667, 0.3333, 0.3717], ["Si", 0.8333, 0.6667, 0.3717], ["Si", 0.8333, 0.1667, 0.3717], ["C", 0.1667, 0.6667, 0.3582], ["C", 0.3333, 0.0, 0.3582], ["C", 0.1667, 0.1667, 0.3582], ["C", 0.3333, 0.5, 0.3582], ["C", 0.5, 0.8333, 0.3582], ["C", 0.5, 0.3333, 0.3582], ["C", 0.6667, 0.6667, 0.3582], ["C", 0.8333, 0.0, 0.3582], ["C", 0.6667, 0.1667, 0.3582], ["C", 0.8333, 0.5, 0.3582], ["C", 0.0, 0.8333, 0.3582], ["C", 0.0, 0.3333, 0.3582], ["H", 0.1667, 0.6667, 0.3353], ["H", 0.3333, 0.0, 0.3353], ["H", 0.1667, 0.1667, 0.3353], ["H", 0.3333, 0.5, 0.3353], ["H", 0.5, 0.8333, 0.3353], ["H", 0.5, 0.3333, 0.3353], ["H", 0.6667, 0.6667, 0.3353], ["H", 0.8333, 0.0, 0.3353], ["H", 0.6667, 0.1667, 0.3353], ["H", 0.8333, 0.5, 0.3353], ["H", 0.0, 0.8333, 0.3353], ["H", 0.0, 0.3333, 0.3353], ["Si", 0.0018, 0.5019, 0.0014], ["Si", 0.1671, 0.832, 0.0001], ["Si", 0.0013, 0.9983, 0.9986], ["Si", 0.1641, 0.3292, 0.9994], ["Si", 0.3347, 0.6639, 0.0003], ["Si", 0.338, 0.1678, 0.9999], ["Si", 0.5009, 0.4965, 0.9996], ["Si", 0.6649, 0.8358, 0.9998], ["Si", 0.5039, 0.0025, 0.9999], ["Si", 0.6676, 0.3332, 0.0005], ["Si", 0.8302, 0.668, 0.9982], ["Si", 0.8351, 0.169, 0.0006], ["C", 0.1685, 0.6672, 0.014], ["C", 0.3344, 0.9997, 0.0129], ["C", 0.1683, 0.1653, 0.0127], ["C", 0.3327, 0.4954, 0.0127], ["C", 0.4988, 0.834, 0.014], ["C", 0.5015, 0.3328, 0.0141], ["C", 0.6641, 0.6665, 0.0131], ["C", 0.8358, 0.0015, 0.0128], ["C", 0.6685, 0.1675, 0.014], ["C", 0.8337, 0.5015, 0.013], ["C", 0.0003, 0.8324, 0.0129], ["C", 0.0017, 0.3341, 0.014], ["Si", 0.167, 0.6671, 0.0541], ["Si", 0.3333, 0.9998, 0.0537], ["Si", 0.1668, 0.1663, 0.0535], ["Si", 0.3333, 0.499, 0.0536], ["Si", 0.4997, 0.8335, 0.0539], ["Si", 0.5002, 0.3334, 0.0541], ["Si", 0.6661, 0.6665, 0.0535], ["Si", 0.8338, 0.0001, 0.0535], ["Si", 0.6669, 0.1666, 0.0541], ["Si", 0.8332, 0.5005, 0.0537], ["Si", 0.9997, 0.8331, 0.0534], ["Si", 0.0004, 0.3333, 0.0542], ["C", 0.1667, 0.5, 0.0674], ["C", 0.3333, 0.8333, 0.0674], ["C", 0.1667, 1.0, 0.0674], ["C", 0.3333, 0.3333, 0.0674], ["C", 0.5, 0.6667, 0.0674], ["C", 0.5, 0.1667, 0.0674], ["C", 0.6667, 0.5, 0.0674], ["C", 0.8333, 0.8333, 0.0674], ["C", 0.6667, 1.0, 0.0674], ["C", 0.8333, 0.3333, 0.0674], ["C", 0.0, 0.6667, 0.0674], ["C", 0.0, 0.1667, 0.0674], ["Si", 0.1667, 0.5, 0.108], ["Si", 0.3333, 0.8333, 0.108], ["Si", 0.1667, 1.0, 0.108], ["Si", 0.3333, 0.3333, 0.108], ["Si", 0.5, 0.6667, 0.108], ["Si", 0.5, 0.1667, 0.108], ["Si", 0.6667, 0.5, 0.108], ["Si", 0.8333, 0.8333, 0.108], ["Si", 0.6667, 1.0, 0.108], ["Si", 0.8333, 0.3333, 0.108], ["Si", 0.0, 0.6667, 0.108], ["Si", 0.0, 0.1667, 0.108], ["C", 0.1667, 0.6667, 0.1215], ["C", 0.3333, 0.0, 0.1215], ["C", 0.1667, 0.1667, 0.1215], ["C", 0.3333, 0.5, 0.1215], ["C", 0.5, 0.8333, 0.1215], ["C", 0.5, 0.3333, 0.1215], ["C", 0.6667, 0.6667, 0.1215], ["C", 0.8333, 0.0, 0.1215], ["C", 0.6667, 0.1667, 0.1215], ["C", 0.8333, 0.5, 0.1215], ["C", 0.0, 0.8333, 0.1215], ["C", 0.0, 0.3333, 0.1215], ["Si", 0.1667, 0.6667, 0.162], ["Si", 0.3333, 0.0, 0.162], ["Si", 0.1667, 0.1667, 0.162], ["Si", 0.3333, 0.5, 0.162], ["Si", 0.5, 0.8333, 0.162], ["Si", 0.5, 0.3333, 0.162], ["Si", 0.6667, 0.6667, 0.162], ["Si", 0.8333, 0.0, 0.162], ["Si", 0.6667, 0.1667, 0.162], ["Si", 0.8333, 0.5, 0.162], ["Si", 0.0, 0.8333, 0.162], ["Si", 0.0, 0.3333, 0.162], ["C", 1.0, 0.5, 0.1754], ["C", 0.1667, 0.8333, 0.1754], ["C", 0.0, 0.0, 0.1754], ["C", 0.1667, 0.3333, 0.1754], ["C", 0.3333, 0.6667, 0.1754], ["C", 0.3333, 0.1667, 0.1754], ["C", 0.5, 0.5, 0.1754], ["C", 0.6667, 0.8333, 0.1754], ["C", 0.5, 1.0, 0.1754], ["C", 0.6667, 0.3333, 0.1754], ["C", 0.8333, 0.6667, 0.1754], ["C", 0.8333, 0.1667, 0.1754], ["Si", 1.0, 0.5, 0.216], ["Si", 0.1667, 0.8333, 0.216], ["Si", 0.0, 0.0, 0.216], ["Si", 0.1667, 0.3333, 0.216], ["Si", 0.3333, 0.6667, 0.216], ["Si", 0.3333, 0.1667, 0.216], ["Si", 0.5, 0.5, 0.216], ["Si", 0.6667, 0.8333, 0.216], ["Si", 0.5, 1.0, 0.216], ["Si", 0.6667, 0.3333, 0.216], ["Si", 0.8333, 0.6667, 0.216], ["Si", 0.8333, 0.1667, 0.216], ["C", 0.1667, 0.6667, 0.2295], ["C", 0.3333, 0.0, 0.2295], ["C", 0.1667, 0.1667, 0.2295], ["C", 0.3333, 0.5, 0.2295], ["C", 0.5, 0.8333, 0.2295], ["C", 0.5, 0.3333, 0.2295], ["C", 0.6667, 0.6667, 0.2295], ["C", 0.8333, 0.0, 0.2295], ["C", 0.6667, 0.1667, 0.2295], ["C", 0.8333, 0.5, 0.2295], ["C", 0.0, 0.8333, 0.2295], ["C", 0.0, 0.3333, 0.2295], ["H", 0.1667, 0.6667, 0.2525], ["H", 0.3333, 0.0, 0.2525], ["H", 0.1667, 0.1667, 0.2525], ["H", 0.3333, 0.5, 0.2525], ["H", 0.5, 0.8333, 0.2525], ["H", 0.5, 0.3333, 0.2525], ["H", 0.6667, 0.6667, 0.2525], ["H", 0.8333, 0.0, 0.2525], ["H", 0.6667, 0.1667, 0.2525], ["H", 0.8333, 0.5, 0.2525], ["H", 0.0, 0.8333, 0.2525], ["H", 0.0, 0.3333, 0.2525], ["In", 0.7941, 0.3312, 0.7645], ["In", 0.5763, 0.0027, 0.82], ["In", 0.3525, 0.8275, 0.9438], ["O", 0.3515, 0.181, 0.9645], ["O", 0.0105, 0.5011, 0.966], ["In", 0.2298, 0.0173, 0.6498], ["Ti", 0.4805, 0.3991, 0.7544], ["O", 0.0455, 0.3334, 0.6815], ["In", 0.7354, 0.5688, 0.7108], ["N", 0.3686, 0.9152, 0.797], ["O", 0.894, 0.7283, 0.7941], ["O", 0.1107, 0.0122, 0.7642], ["O", 0.596, 0.2381, 0.9156], ["N", 0.397, 0.1801, 0.6796], ["Ti", 0.7257, 0.0149, 0.7561], ["O", 0.076, 0.4368, 0.8532], ["O", 0.6977, 0.4462, 0.7488], ["N", 0.5132, 0.5182, 0.6263], ["O", 0.4369, 0.2055, 0.7473], ["O", 0.5387, 0.5512, 0.7302], ["O", 0.348, 0.2929, 0.9165], ["Ti", 0.6731, 0.1402, 0.9396], ["O", 0.7167, 0.9764, 0.8521], ["O", 0.3124, 0.7747, 0.9017], ["O", 0.8298, 0.1766, 0.6239], ["O", 0.8919, 0.7698, 0.7304], ["O", 0.3341, 0.1857, 0.6206], ["O", 0.5055, 0.4824, 0.964], ["O", 0.3327, 0.6539, 0.9657], ["Ti", 0.9282, 0.8533, 0.7659], ["O", 0.0987, 0.713, 0.8491], ["In", 0.9957, 0.6735, 0.6474], ["In", 0.1913, 0.45, 0.7184], ["O", 0.988, 0.3398, 0.7465], ["Ti", 0.8015, 0.3574, 0.6497], ["O", 0.5838, 0.8403, 0.7471], ["In", 0.8549, 0.2083, 0.7048], ["In", 0.1697, 0.2018, 0.8427], ["O", 0.1577, 0.463, 0.9139], ["In", 0.9892, 0.7487, 0.9359], ["O", 0.8188, 0.0336, 0.6747], ["In", 0.065, 0.1983, 0.7643], ["O", 0.2587, 0.0937, 0.8219], ["O", 0.7725, 0.5304, 0.8643], ["O", 0.8432, 0.9518, 0.7834], ["In", 0.4827, 0.3417, 0.6488], ["N", 0.6986, 0.2043, 0.6738], ["In", 0.2607, 0.9112, 0.8369], ["N", 0.5308, 0.6638, 0.9002], ["O", 0.3363, 0.4102, 0.8536], ["O", 0.4681, 0.4337, 0.7909], ["In", 0.2504, 0.1478, 0.7134], ["O", 0.3479, 0.6793, 0.6233], ["O", 0.8655, 0.3006, 0.9175], ["In", 0.0039, 0.1667, 0.6486], ["In", 0.5084, 0.7072, 0.7062], ["In", 0.4413, 0.56, 0.8203], ["N", 0.2911, 0.6703, 0.7331], ["In", 0.3778, 0.7487, 0.7736], ["O", 0.1394, 0.3115, 0.9636], ["In", 0.3375, 0.4619, 0.8969], ["O", 0.0875, 0.0416, 0.6814], ["O", 0.5434, 0.7828, 0.8076], ["N", 0.8169, 0.6696, 0.9623], ["O", 0.6542, 0.3209, 0.9654], ["O", 0.1387, 0.6815, 0.6808], ["In", 0.8512, 0.1608, 0.8794], ["In", 0.1249, 0.6022, 0.8838], ["In", 0.5275, 0.8556, 0.8836], ["O", 0.1671, 0.3385, 0.6241], ["O", 0.675, 0.0219, 0.9108], ["In", 0.1964, 0.5274, 0.6499], ["O", 0.0172, 0.0152, 0.6234], ["Ti", 0.5198, 0.3326, 0.9383], ["N", 0.5181, 0.014, 0.963], ["O", 0.8209, 0.7949, 0.9004], ["O", 0.3345, 0.5423, 0.683], ["Ti", 0.6728, 0.6888, 0.6415], ["O", 0.0676, 0.2528, 0.8084], ["N", 0.6841, 0.1452, 0.7357], ["O", 0.4554, 0.9668, 0.8572], ["O", 0.2545, 0.5628, 0.8027], ["O", 0.7708, 0.2915, 0.8664], ["N", 0.2569, 0.313, 0.7401], ["Ti", 0.6818, 0.6328, 0.8809], ["O", 0.8408, 0.1909, 0.9653], ["Ti", 0.022, 0.3732, 0.9428], ["O", 0.6609, 0.3369, 0.6231], ["In", 0.6497, 0.6863, 0.9411], ["O", 0.0091, 0.996, 0.9636], ["In", 0.8994, 0.6094, 0.828], ["O", 0.8944, 0.0478, 0.7331], ["N", 0.6921, 0.7127, 0.683], ["In", 0.3138, 0.0496, 0.7764], ["Ti", 0.7687, 0.4006, 0.8949], ["O", 0.115, 0.9372, 0.9096], ["N", 0.8275, 0.6847, 0.6255], ["O", 0.6393, 0.487, 0.9112], ["O", 0.6416, 0.6575, 0.8437], ["In", 0.631, 0.9992, 0.6508], ["In", 0.7685, 0.8563, 0.8229], ["O", 0.4946, 0.0124, 0.6227], ["Ti", 0.2827, 0.7931, 0.7049], ["N", 0.0391, 0.1374, 0.8828], ["In", 0.169, 0.1302, 0.9366], ["O", 0.9563, 0.8822, 0.8457], ["O", 0.4744, 0.8878, 0.6879], ["O", 0.6565, 0.8452, 0.9655], ["O", 0.6657, 0.8467, 0.6234], ["N", 0.9919, 0.4859, 0.6279], ["O", 0.2841, 0.9515, 0.7212], ["O", 0.9205, 0.4555, 0.8024], ["N", 0.1708, 0.839, 0.626], ["O", 0.7311, 0.1275, 0.7904], ["In", 0.88, 0.9049, 0.6971], ["O", 0.8178, 0.5018, 0.6758], ["In", 0.5228, 0.1173, 0.7057], ["Ti", 0.9866, 0.9407, 0.8825], ["Ti", 0.074, 0.4303, 0.8155], ["O", 0.1723, 0.8274, 0.9643], ["O", 0.9495, 0.5736, 0.9082]]}, "structure_after_r2scan": {"lattice_angstrom": [[9.228, 5.328, 0.0], [-9.228, 5.328, 0.0], [0.0, 0.0, 46.626]], "sites_fractional": [["Si", 0.0006, 0.4986, 0.5896], ["Si", 0.1665, 0.8352, 0.5889], ["Si", 0.9994, 0.0, 0.5877], ["Si", 0.1677, 0.334, 0.5881], ["Si", 0.334, 0.6697, 0.5889], ["Si", 0.3314, 0.1692, 0.5863], ["Si", 0.5, 0.503, 0.5885], ["Si", 0.6661, 0.8385, 0.587], ["Si", 0.498, 0.0025, 0.5879], ["Si", 0.6655, 0.3353, 0.587], ["Si", 0.834, 0.6708, 0.588], ["Si", 0.8342, 0.1698, 0.5881], ["C", 0.1655, 0.6668, 0.5752], ["C", 0.3327, 0.0021, 0.5744], ["C", 0.1653, 0.168, 0.5739], ["C", 0.3333, 0.5015, 0.5749], ["C", 0.4994, 0.8367, 0.5745], ["C", 0.5001, 0.3364, 0.5743], ["C", 0.6661, 0.6703, 0.5746], ["C", 0.8331, 0.003, 0.5744], ["C", 0.6666, 0.1687, 0.5747], ["C", 0.834, 0.5016, 0.5752], ["C", 0.0002, 0.8345, 0.5741], ["C", 0.001, 0.3343, 0.5748], ["Si", 0.1659, 0.6661, 0.5345], ["Si", 0.3328, 0.9997, 0.5339], ["Si", 0.1661, 0.1668, 0.5337], ["Si", 0.3332, 0.5, 0.5342], ["Si", 0.4996, 0.8338, 0.5339], ["Si", 0.5, 0.3341, 0.5337], ["Si", 0.6664, 0.6673, 0.5339], ["Si", 0.8333, 0.0006, 0.5339], ["Si", 0.6667, 0.1668, 0.5339], ["Si", 0.8342, 0.5006, 0.5342], ["Si", 0.0001, 0.8332, 0.534], ["Si", 0.0004, 0.3337, 0.5341], ["C", 0.1667, 0.5, 0.5204], ["C", 0.3333, 0.8333, 0.5204], ["C", 0.1667, 1.0, 0.5204], ["C", 0.3333, 0.3333, 0.5204], ["C", 0.5, 0.6667, 0.5204], ["C", 0.5, 0.1667, 0.5204], ["C", 0.6667, 0.5, 0.5204], ["C", 0.8333, 0.8333, 0.5204], ["C", 0.6667, 1.0, 0.5204], ["C", 0.8333, 0.3333, 0.5204], ["C", 0.0, 0.6667, 0.5204], ["C", 0.0, 0.1667, 0.5204], ["Si", 0.1667, 0.5, 0.4797], ["Si", 0.3333, 0.8333, 0.4797], ["Si", 0.1667, 1.0, 0.4797], ["Si", 0.3333, 0.3333, 0.4797], ["Si", 0.5, 0.6667, 0.4797], ["Si", 0.5, 0.1667, 0.4797], ["Si", 0.6667, 0.5, 0.4797], ["Si", 0.8333, 0.8333, 0.4797], ["Si", 0.6667, 1.0, 0.4797], ["Si", 0.8333, 0.3333, 0.4797], ["Si", 0.0, 0.6667, 0.4797], ["Si", 0.0, 0.1667, 0.4797], ["C", 0.1667, 0.6667, 0.4662], ["C", 0.3333, 0.0, 0.4662], ["C", 0.1667, 0.1667, 0.4662], ["C", 0.3333, 0.5, 0.4662], ["C", 0.5, 0.8333, 0.4662], ["C", 0.5, 0.3333, 0.4662], ["C", 0.6667, 0.6667, 0.4662], ["C", 0.8333, 0.0, 0.4662], ["C", 0.6667, 0.1667, 0.4662], ["C", 0.8333, 0.5, 0.4662], ["C", 0.0, 0.8333, 0.4662], ["C", 0.0, 0.3333, 0.4662], ["Si", 0.1667, 0.6667, 0.4257], ["Si", 0.3333, 0.0, 0.4257], ["Si", 0.1667, 0.1667, 0.4257], ["Si", 0.3333, 0.5, 0.4257], ["Si", 0.5, 0.8333, 0.4257], ["Si", 0.5, 0.3333, 0.4257], ["Si", 0.6667, 0.6667, 0.4257], ["Si", 0.8333, 0.0, 0.4257], ["Si", 0.6667, 0.1667, 0.4257], ["Si", 0.8333, 0.5, 0.4257], ["Si", 0.0, 0.8333, 0.4257], ["Si", 0.0, 0.3333, 0.4257], ["C", 1.0, 0.5, 0.4124], ["C", 0.1667, 0.8333, 0.4124], ["C", 0.0, 0.0, 0.4124], ["C", 0.1667, 0.3333, 0.4124], ["C", 0.3333, 0.6667, 0.4124], ["C", 0.3333, 0.1667, 0.4124], ["C", 0.5, 0.5, 0.4124], ["C", 0.6667, 0.8333, 0.4124], ["C", 0.5, 1.0, 0.4124], ["C", 0.6667, 0.3333, 0.4124], ["C", 0.8333, 0.6667, 0.4124], ["C", 0.8333, 0.1667, 0.4124], ["Si", 1.0, 0.5, 0.3717], ["Si", 0.1667, 0.8333, 0.3717], ["Si", 0.0, 0.0, 0.3717], ["Si", 0.1667, 0.3333, 0.3717], ["Si", 0.3333, 0.6667, 0.3717], ["Si", 0.3333, 0.1667, 0.3717], ["Si", 0.5, 0.5, 0.3717], ["Si", 0.6667, 0.8333, 0.3717], ["Si", 0.5, 1.0, 0.3717], ["Si", 0.6667, 0.3333, 0.3717], ["Si", 0.8333, 0.6667, 0.3717], ["Si", 0.8333, 0.1667, 0.3717], ["C", 0.1667, 0.6667, 0.3582], ["C", 0.3333, 0.0, 0.3582], ["C", 0.1667, 0.1667, 0.3582], ["C", 0.3333, 0.5, 0.3582], ["C", 0.5, 0.8333, 0.3582], ["C", 0.5, 0.3333, 0.3582], ["C", 0.6667, 0.6667, 0.3582], ["C", 0.8333, 0.0, 0.3582], ["C", 0.6667, 0.1667, 0.3582], ["C", 0.8333, 0.5, 0.3582], ["C", 0.0, 0.8333, 0.3582], ["C", 0.0, 0.3333, 0.3582], ["H", 0.1667, 0.6667, 0.3353], ["H", 0.3333, 0.0, 0.3353], ["H", 0.1667, 0.1667, 0.3353], ["H", 0.3333, 0.5, 0.3353], ["H", 0.5, 0.8333, 0.3353], ["H", 0.5, 0.3333, 0.3353], ["H", 0.6667, 0.6667, 0.3353], ["H", 0.8333, 0.0, 0.3353], ["H", 0.6667, 0.1667, 0.3353], ["H", 0.8333, 0.5, 0.3353], ["H", 0.0, 0.8333, 0.3353], ["H", 0.0, 0.3333, 0.3353], ["Si", 0.0011, 0.4997, 0.001], ["Si", 0.1667, 0.8301, 0.0001], ["Si", 0.0001, 0.9966, 0.9986], ["Si", 0.1636, 0.3272, 0.9996], ["Si", 0.334, 0.6612, 1.0], ["Si", 0.3374, 0.1653, 0.0004], ["Si", 0.4996, 0.4935, 0.9993], ["Si", 0.6642, 0.8334, 0.9995], ["Si", 0.5026, 0.9995, 0.9997], ["Si", 0.6671, 0.3312, 0.0008], ["Si", 0.8295, 0.6654, 0.9982], ["Si", 0.8343, 0.1665, 0.0007], ["C", 0.1678, 0.6649, 0.0136], ["C", 0.3338, 0.9975, 0.0129], ["C", 0.1677, 0.1635, 0.0126], ["C", 0.3323, 0.4935, 0.0125], ["C", 0.4982, 0.8314, 0.0137], ["C", 0.5011, 0.331, 0.014], ["C", 0.6634, 0.6643, 0.0127], ["C", 0.8346, 0.9992, 0.0127], ["C", 0.6678, 0.1654, 0.0138], ["C", 0.8338, 0.4996, 0.0128], ["C", 0.9996, 0.8305, 0.0126], ["C", 0.0009, 0.3325, 0.0137], ["Si", 0.1669, 0.6666, 0.054], ["Si", 0.3333, 0.9993, 0.0538], ["Si", 0.1668, 0.166, 0.0536], ["Si", 0.3333, 0.4987, 0.0536], ["Si", 0.4995, 0.8331, 0.0539], ["Si", 0.5001, 0.3332, 0.0542], ["Si", 0.6658, 0.6661, 0.0534], ["Si", 0.8336, 0.9997, 0.0536], ["Si", 0.6667, 0.1661, 0.0542], ["Si", 0.8334, 0.5002, 0.0537], ["Si", 0.9997, 0.8327, 0.0534], ["Si", 0.0002, 0.3332, 0.0542], ["C", 0.1667, 0.5, 0.0674], ["C", 0.3333, 0.8333, 0.0674], ["C", 0.1667, 1.0, 0.0674], ["C", 0.3333, 0.3333, 0.0674], ["C", 0.5, 0.6667, 0.0674], ["C", 0.5, 0.1667, 0.0674], ["C", 0.6667, 0.5, 0.0674], ["C", 0.8333, 0.8333, 0.0674], ["C", 0.6667, 1.0, 0.0674], ["C", 0.8333, 0.3333, 0.0674], ["C", 0.0, 0.6667, 0.0674], ["C", 0.0, 0.1667, 0.0674], ["Si", 0.1667, 0.5, 0.108], ["Si", 0.3333, 0.8333, 0.108], ["Si", 0.1667, 1.0, 0.108], ["Si", 0.3333, 0.3333, 0.108], ["Si", 0.5, 0.6667, 0.108], ["Si", 0.5, 0.1667, 0.108], ["Si", 0.6667, 0.5, 0.108], ["Si", 0.8333, 0.8333, 0.108], ["Si", 0.6667, 1.0, 0.108], ["Si", 0.8333, 0.3333, 0.108], ["Si", 0.0, 0.6667, 0.108], ["Si", 0.0, 0.1667, 0.108], ["C", 0.1667, 0.6667, 0.1215], ["C", 0.3333, 0.0, 0.1215], ["C", 0.1667, 0.1667, 0.1215], ["C", 0.3333, 0.5, 0.1215], ["C", 0.5, 0.8333, 0.1215], ["C", 0.5, 0.3333, 0.1215], ["C", 0.6667, 0.6667, 0.1215], ["C", 0.8333, 0.0, 0.1215], ["C", 0.6667, 0.1667, 0.1215], ["C", 0.8333, 0.5, 0.1215], ["C", 0.0, 0.8333, 0.1215], ["C", 0.0, 0.3333, 0.1215], ["Si", 0.1667, 0.6667, 0.162], ["Si", 0.3333, 0.0, 0.162], ["Si", 0.1667, 0.1667, 0.162], ["Si", 0.3333, 0.5, 0.162], ["Si", 0.5, 0.8333, 0.162], ["Si", 0.5, 0.3333, 0.162], ["Si", 0.6667, 0.6667, 0.162], ["Si", 0.8333, 0.0, 0.162], ["Si", 0.6667, 0.1667, 0.162], ["Si", 0.8333, 0.5, 0.162], ["Si", 0.0, 0.8333, 0.162], ["Si", 0.0, 0.3333, 0.162], ["C", 1.0, 0.5, 0.1754], ["C", 0.1667, 0.8333, 0.1754], ["C", 0.0, 0.0, 0.1754], ["C", 0.1667, 0.3333, 0.1754], ["C", 0.3333, 0.6667, 0.1754], ["C", 0.3333, 0.1667, 0.1754], ["C", 0.5, 0.5, 0.1754], ["C", 0.6667, 0.8333, 0.1754], ["C", 0.5, 1.0, 0.1754], ["C", 0.6667, 0.3333, 0.1754], ["C", 0.8333, 0.6667, 0.1754], ["C", 0.8333, 0.1667, 0.1754], ["Si", 1.0, 0.5, 0.216], ["Si", 0.1667, 0.8333, 0.216], ["Si", 0.0, 0.0, 0.216], ["Si", 0.1667, 0.3333, 0.216], ["Si", 0.3333, 0.6667, 0.216], ["Si", 0.3333, 0.1667, 0.216], ["Si", 0.5, 0.5, 0.216], ["Si", 0.6667, 0.8333, 0.216], ["Si", 0.5, 1.0, 0.216], ["Si", 0.6667, 0.3333, 0.216], ["Si", 0.8333, 0.6667, 0.216], ["Si", 0.8333, 0.1667, 0.216], ["C", 0.1667, 0.6667, 0.2295], ["C", 0.3333, 0.0, 0.2295], ["C", 0.1667, 0.1667, 0.2295], ["C", 0.3333, 0.5, 0.2295], ["C", 0.5, 0.8333, 0.2295], ["C", 0.5, 0.3333, 0.2295], ["C", 0.6667, 0.6667, 0.2295], ["C", 0.8333, 0.0, 0.2295], ["C", 0.6667, 0.1667, 0.2295], ["C", 0.8333, 0.5, 0.2295], ["C", 0.0, 0.8333, 0.2295], ["C", 0.0, 0.3333, 0.2295], ["H", 0.1667, 0.6667, 0.2525], ["H", 0.3333, 0.0, 0.2525], ["H", 0.1667, 0.1667, 0.2525], ["H", 0.3333, 0.5, 0.2525], ["H", 0.5, 0.8333, 0.2525], ["H", 0.5, 0.3333, 0.2525], ["H", 0.6667, 0.6667, 0.2525], ["H", 0.8333, 0.0, 0.2525], ["H", 0.6667, 0.1667, 0.2525], ["H", 0.8333, 0.5, 0.2525], ["H", 0.0, 0.8333, 0.2525], ["H", 0.0, 0.3333, 0.2525], ["In", 0.8006, 0.3152, 0.7648], ["In", 0.5816, 0.9829, 0.8203], ["In", 0.352, 0.8226, 0.9435], ["O", 0.3532, 0.1745, 0.9647], ["O", 0.0076, 0.4985, 0.9649], ["In", 0.3132, 0.0063, 0.6475], ["Ti", 0.4837, 0.3795, 0.754], ["O", 0.062, 0.3241, 0.6816], ["In", 0.7417, 0.5556, 0.7106], ["N", 0.3729, 0.9015, 0.7968], ["O", 0.8663, 0.718, 0.7941], ["O", 0.1165, 0.9891, 0.7648], ["O", 0.5943, 0.224, 0.9158], ["N", 0.4158, 0.1761, 0.6794], ["Ti", 0.7339, 0.9999, 0.7569], ["O", 0.0666, 0.4073, 0.8543], ["O", 0.7015, 0.4245, 0.7472], ["N", 0.5145, 0.5168, 0.6259], ["O", 0.4476, 0.1872, 0.7482], ["O", 0.5396, 0.5282, 0.7292], ["O", 0.3437, 0.2724, 0.9159], ["Ti", 0.6726, 0.1257, 0.9388], ["O", 0.7213, 0.9563, 0.8517], ["O", 0.3092, 0.7566, 0.9017], ["O", 0.832, 0.1753, 0.6239], ["O", 0.9001, 0.7543, 0.7303], ["O", 0.3329, 0.1771, 0.6215], ["O", 0.5034, 0.4751, 0.9634], ["O", 0.3318, 0.6495, 0.9653], ["Ti", 0.9275, 0.8507, 0.7642], ["O", 0.1064, 0.6786, 0.8452], ["In", 0.9993, 0.6728, 0.6474], ["In", 0.2067, 0.4342, 0.7182], ["O", 0.9965, 0.3211, 0.7454], ["Ti", 0.8055, 0.3523, 0.6482], ["O", 0.5943, 0.8267, 0.7466], ["In", 0.8673, 0.2033, 0.7037], ["In", 0.1737, 0.1934, 0.8431], ["O", 0.1524, 0.443, 0.9135], ["In", 0.9873, 0.7203, 0.9369], ["O", 0.8316, 0.0276, 0.6753], ["In", 0.0724, 0.1835, 0.7649], ["O", 0.2557, 0.0728, 0.8238], ["O", 0.7667, 0.5098, 0.8629], ["O", 0.8595, 0.962, 0.786], ["In", 0.4775, 0.3415, 0.649], ["N", 0.7103, 0.2011, 0.6742], ["In", 0.2624, 0.8865, 0.8367], ["N", 0.5298, 0.6473, 0.9003], ["O", 0.3372, 0.3992, 0.8545], ["O", 0.4648, 0.4139, 0.7904], ["In", 0.2542, 0.1246, 0.7119], ["O", 0.3438, 0.6752, 0.6232], ["O", 0.8653, 0.2859, 0.9163], ["In", 0.0266, 0.1544, 0.6498], ["In", 0.5179, 0.6949, 0.706], ["In", 0.4426, 0.5439, 0.8202], ["N", 0.3037, 0.656, 0.7324], ["In", 0.3828, 0.7353, 0.7734], ["O", 0.1384, 0.3085, 0.9638], ["In", 0.3375, 0.4467, 0.8986], ["O", 0.0942, 0.0316, 0.6809], ["O", 0.5502, 0.767, 0.8057], ["N", 0.8145, 0.6626, 0.962], ["O", 0.6545, 0.3192, 0.9655], ["O", 0.1533, 0.6738, 0.6791], ["In", 0.8523, 0.1451, 0.8787], ["In", 0.1224, 0.5814, 0.8837], ["In", 0.5279, 0.8356, 0.8841], ["O", 0.17, 0.3331, 0.6239], ["O", 0.6746, 0.0077, 0.9101], ["In", 0.1981, 0.5186, 0.6498], ["O", 0.9967, 0.9985, 0.6222], ["Ti", 0.5196, 0.3217, 0.9394], ["N", 0.5169, 0.0099, 0.9625], ["O", 0.816, 0.78, 0.9004], ["O", 0.3451, 0.5311, 0.6821], ["Ti", 0.6764, 0.6838, 0.641], ["O", 0.0787, 0.2494, 0.8081], ["N", 0.6998, 0.1297, 0.735], ["O", 0.4549, 0.9402, 0.8568], ["O", 0.2583, 0.5531, 0.8036], ["O", 0.7583, 0.2651, 0.8656], ["N", 0.2624, 0.2888, 0.7394], ["Ti", 0.6815, 0.6144, 0.8811], ["O", 0.8397, 0.187, 0.9651], ["Ti", 0.0179, 0.3625, 0.9435], ["O", 0.6608, 0.333, 0.6233], ["In", 0.6492, 0.6806, 0.9414], ["O", 0.0039, 0.9943, 0.9635], ["In", 0.9, 0.6057, 0.8273], ["O", 0.9, 0.0109, 0.7358], ["N", 0.699, 0.701, 0.6829], ["In", 0.3225, 0.0474, 0.7796], ["Ti", 0.7618, 0.379, 0.8936], ["O", 0.1118, 0.9153, 0.9102], ["N", 0.8269, 0.6765, 0.6249], ["O", 0.6357, 0.4697, 0.9104], ["O", 0.6362, 0.6409, 0.8444], ["In", 0.6502, 0.0011, 0.6502], ["In", 0.775, 0.8349, 0.8225], ["O", 0.496, 0.0083, 0.6235], ["Ti", 0.2945, 0.7809, 0.704], ["N", 0.0313, 0.109, 0.8798], ["In", 0.1702, 0.1095, 0.9371], ["O", 0.952, 0.8324, 0.8475], ["O", 0.4835, 0.8785, 0.6867], ["O", 0.6562, 0.8415, 0.965], ["O", 0.665, 0.8405, 0.6233], ["N", 0.9929, 0.4835, 0.6275], ["O", 0.2941, 0.9397, 0.7183], ["O", 0.9264, 0.4487, 0.8017], ["N", 0.1683, 0.8362, 0.6253], ["O", 0.7249, 0.116, 0.7901], ["In", 0.8899, 0.8916, 0.6961], ["O", 0.8283, 0.4985, 0.6754], ["In", 0.538, 0.1127, 0.7068], ["Ti", 0.9853, 0.9153, 0.8828], ["Ti", 0.0763, 0.4218, 0.8164], ["O", 0.1732, 0.8263, 0.964], ["O", 0.9453, 0.5582, 0.9063]]}, "definitions": "The barrier for holes is the channel's valence edge less the insulator's, and that for electrons is the insulator's conduction edge less the channel's. By our own rule, the glass's valence edge passes over one filled level for every 20 anions, which in oxides usually puts it 0.2 to 0.7 eV under the highest, and with nitrogen can put it further. Its conduction edge passes over up to as many empty levels that are spread over fewer than ten atoms.", "run_times": ["r²SCAN and HSE06 on the channel's crystal (8 atoms): 8 s on 16 vCPUs (Intel Xeon).", "melt, quench and vibrations of the glass with PET-MAD, 6 runs (115 atoms): 1,925 to 2,757 s each on 4 vCPUs (AMD EPYC).", "r²SCAN relaxation of the glass in the DFT code, 6 runs (115 atoms): 213 to 1,446 s each on 16 vCPUs (AMD EPYC, Intel Xeon).", "levels of the glass in the DFT code, once with HSE06 and twice with dielectric-dependent PBE0, 6 runs (115 atoms): 606 to 698 s each on 16 vCPUs (Intel Xeon).", "melt and quench of the insulator on the channel with PET-MAD, 10 runs (289 atoms): 1,026 to 1,670 s each on 16 vCPUs (AMD EPYC).", "r²SCAN relaxation of the stack in the DFT code, 10 runs (385 atoms): 183 to 793 s each on 16 vCPUs (AMD EPYC, Intel Xeon)."]}